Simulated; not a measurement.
{"title": "HF breaking the last Ge–Ge back bond of (*Ge)GeCl₃, on Ge(111), with one H on each top Ge atom", "sort": "cleavage of the last back bond", "process": "chemical etching, by neutral molecules or atoms in a vacuum, with no ions, light or solvent", "equation": "(*Ge)GeCl₃ + HF(g) → *GeH + GeCl₃F(g)", "notation": "A star marks an atom that is bound to the rest of the solid, a dot a dangling bond, and (g) one molecule or atom in the gas.", "surface": "Ge(111), with one H on each top Ge atom. In place of one H, a further Ge atom with Cl, Cl and Cl was bound to the surface.", "molecules": ["HF, hydrogen fluoride"], "series": [{"series": "A molecule breaks one of a surface atom's bonds (the proton's relay: none; the surface: Ge(111), with one H on each top Ge atom; the site: 1; the bond: to *Ge (a back bond); the atom's end groups: Cl₃; the atom's bonds to the solid: 1; the added atom: Ge)", "what_changes": "the etchant", "here": "HF"}, {"series": "A molecule breaks one of a surface atom's bonds (the etchant: HF; the surface: Ge(111), with one H on each top Ge atom; the site: 1; the bond: to *Ge (a back bond); the atom's end groups: Cl₃; the atom's bonds to the solid: 1; the added atom: Ge)", "what_changes": "the proton's relay", "here": "none"}, {"series": "A molecule breaks one of a surface atom's bonds (the etchant: HF; the proton's relay: none; the surface: Ge(111), with one H on each top Ge atom; the site: 1; the bond: to *Ge (a back bond); the atom's bonds to the solid: 1; the added atom: Ge)", "what_changes": "the atom's end groups", "here": "Cl₃"}], "method": {"slab": "The slab was cut from the bulk crystal, with 3 bilayers and an H-capped back. The lowest bilayer and its H are held. For this record DFT relaxed all but the 27 held atoms of the slab's 75 (Ge₅₅H₁₇Cl₃), in a periodic cell of 12.00 by 12.00 Å at 120° (1.25 nm²) that is 27.5 Å high. The cell's sides and the held atoms' places were set beforehand, with our DFT code, another plane-wave PAW code.", "dft": "Plane-wave PAW DFT in VASP 6.6.1, with a cutoff of 500 eV, a 2×2 mesh of k-points shifted from Γ by 0.5 and 0.5 of a step, Gaussian smearing of 0.01 eV and a dipole correction. Each gas is one molecule in a box, at the same cutoff. The PAW datasets are VASP's Cl_h, F_GW_new, Ge_GW, Ge_d and H_GW, whose projectors are applied in real space on slabs. Of an element's two, the one with the d shell as valence is for its atoms in the bonds that the search named, those that leave, those bound to N, O or F before the step, and a gas's. Structures were converged on r²SCAN+rVV10's own forces, to 0.045 eV/Å unless a doubt says otherwise, by our optimiser, in which a learned potential only chooses the next point. Each energy is then a single point from a fresh start, with its total moment held at a whole number. Where a closed shell on a slab had orbitals that polarise easily, or a narrow gap, a start with opposed moments was tried too, and a triplet if that won, if the gap was narrow or, in r²SCAN+rVV10, if one atom had filled and empty levels close together. A molecule with a small gap was tried at other total moments. Other methods began from r²SCAN+rVV10's moments, and on a slab kept an open shell's total. The lowest state is given, and that search can miss a lower one. The values in HSE06-D3(BJ), rev-vdW-DF2 and RPBE are such single points on r²SCAN+rVV10's structures, and not those methods' own minima or saddles. RPBE has no dispersion term, so can put a state that dispersion binds, as it does a large adsorbed molecule, far too high. Short launches in RPBE start each run, seed its spins, and print the charges of r²SCAN+rVV10's orbitals, which they then hold still. Their energies and forces, of which VASP can warn, aren't used. HSE06's exact exchange is on VASP's coarser grid (PRECFOCK = Fast), which by an estimate puts about 1% of such cases off by 0.02 to 0.05 eV, or over 10% of a small value.", "search": "Paths were searched with the potential PET-MAD (PET-MAD-S 1.6, learned from r²SCAN without spin), with D3(BJ) added. From 1 choice of reacting atoms it relaxed 103 poses with the bonds half made, tried to climb from 9 of them to saddles, and drove the bonds from 10 other starts, and found 5 paths, repeats included. 2 of the lowest paths were then tried in DFT. The record gives one that runs downhill from the gas if there is one, and otherwise the lowest, preferring those without side reactions. Each saddle has a negative curvature in DFT, and was followed down on both sides. A lower path, or another reaction altogether, may exist. Any barrier between the gas and the path's start wasn't searched for in DFT. Beside those counts, a second search from 28 new starts, with another learned potential, offered DFT one further path. The path that is given came from it. The lowest product was also sought by a second search, from new starts.", "clusters": "A value “on a cluster” is the slab's in HSE06-D3(BJ), plus the named method's less HSE06-D3(BJ)'s on H10Cl3FGe5, which is cut from each structure around the reacting atoms, with H on its 9 cut bonds. A gas is its own cluster. Those runs are PySCF's, all-electron and scalar-relativistic (X2C), with density fitting and no counterpoise correction. The functionals are in x2c-TZVPPall with added diffuse functions, and the VV10 and rVV10 terms are evaluated on densities that were converged without them. Whatever the cluster leaves out, such as most of a molecule's binding by dispersion, stays the hybrid's. As a test of the cut, the change from r²SCAN+rVV10 to HSE06-D3(BJ) in the barrier differs by 0.01 eV between cluster and slab, or 1% of that value. In six steps of deposition, ωB97M-V's values on a cluster lay a mean 0.07 eV (6%) from its values on the whole slab in our DFT code, mostly binding more, and 0.19 eV (25%) for one adsorption.", "zero_point_terms": "They are harmonic, from the vibrations of 10 atoms at and around the reacting bonds, with all the others held. DFT's are from central differences of 0.03 Å, which soften the turning of an X–H, so that a free H₂'s or HF's reads up to about 200i cm⁻¹. "}, "known_errors": ["Where 17 saddles from the same search were set against experiments, mostly for small molecules on silicon and metals, r²SCAN+rVV10's energy from the gas was off by 0.38 eV on average (70% of their mean size), and too low in 16. Against seven measured activation energies of eliminations from silanes, halodisilanes and germanes in the gas, r²SCAN+rVV10 with zero-point terms was off by 0.18 eV on average (8%), and missed our mark on the changes between like reactions (0.28 eV off, or about 100% of their mean size). On those molecules ωB97M-V (7%) and CCSD(T) (5%) met our marks. The highest step of one atom's removal didn't predict the measured activation energies of eight whole etches of Si and SiO₂, and missed our mark. Three of those, all by halogens or their atoms, had a stage for which no path to a stable product was found, and the other five were off by 0.8 eV on average (about 80%). These checks, and any counts of repeated searches, are from calculations in our DFT code, another code. The quickest 26 of 28 steps that were searched afresh in both codes had the same sort of outcome, though in one a search found only a part of the path. Their r²SCAN+rVV10 barriers and other energies differed by a mean 0.018 eV (under 2%), and by at most 0.05 eV but for two reaction energies (0.13 and 0.28 eV), whose searches probably found different products. The other 2 weren't compared.", "In a random 44 steps with a whole barrier, a harder search from another seed moved that by a mean 0.04 eV (3%), and lowered no highest saddle by over 0.05 eV, but in two it found only a barrier 0.3 or 0.5 eV (5 or 48%) higher. Of eight with a partial or stray path, it lowered one by 1.05 eV (75% of those barriers' mean). Of 11 with no barrier, it gave a saddle in one. ", "Energies are electronic ones, extrapolated to no smearing, with no zero-point, thermal or entropy terms and no spin–orbit coupling. They hold for this slab and coverage, and the slab's size wasn't varied for this case."], "reacting_bonds": {"mechanism_searched": "The reacting Ge atom gains F, and the Ge atom from which it parts gains H.", "site_and_mechanism": "directly", "bonds_to_form": ["Ge72–F76", "Ge46–H77"], "bonds_to_break": ["F76–H77", "Ge72–Ge46"]}, "outcome": "One saddle was found on the path.", "values": [{"quantity": "barrier", "definition": "The energy of the saddle less that of the path's start.", "eV": {"r²SCAN+rVV10": 2.23, "HSE06-D3(BJ)": 2.48, "rev-vdW-DF2": 2.15, "RPBE": 2.23, "ωB97M-V on a cluster": 2.55}, "agreement": "The slab's 3 methods with dispersion span 0.33 eV, or 15% of r²SCAN+rVV10's value.", "zero_point_term_to_add_eV": {"r²SCAN+rVV10": -0.14}}, {"quantity": "saddle's energy from the gas", "definition": "The energy of the saddle less that of the reactants apart. It's negative where the saddle lies below the gas's level.", "eV": {"r²SCAN+rVV10": 1.94, "HSE06-D3(BJ)": 2.24, "rev-vdW-DF2": 1.9, "RPBE": 2.19, "ωB97M-V on a cluster": 2.33}, "agreement": "The slab's 3 methods with dispersion agree on the sign, and span 0.34 eV, or 18% of r²SCAN+rVV10's value. RPBE, without dispersion, has the same sign as r²SCAN+rVV10.", "zero_point_term_to_add_eV": {"r²SCAN+rVV10": -0.09}}, {"quantity": "reverse barrier", "definition": "The energy of the saddle less that of the path's end.", "eV": {"r²SCAN+rVV10": 1.72, "HSE06-D3(BJ)": 1.78, "rev-vdW-DF2": 1.52, "RPBE": 2.01, "ωB97M-V on a cluster": 2.04}, "agreement": "The slab's 3 methods with dispersion span 0.26 eV, or 15% of r²SCAN+rVV10's value.", "zero_point_term_to_add_eV": {"r²SCAN+rVV10": -0.1}}, {"quantity": "adsorption energy", "definition": "The energy of the path's start less that of the reactants apart. It's negative where the gas binds, before it reacts. Only places near the reacting sites were searched.", "eV": {"r²SCAN+rVV10": -0.28, "HSE06-D3(BJ)": -0.23, "rev-vdW-DF2": -0.25, "RPBE": -0.04, "ωB97M-V on a cluster": -0.22}, "agreement": "The slab's 3 methods with dispersion agree on the sign, and span 0.05 eV, or 18% of r²SCAN+rVV10's value. RPBE, without dispersion, has the same sign as r²SCAN+rVV10.", "zero_point_term_to_add_eV": {"r²SCAN+rVV10": 0.05}}, {"quantity": "reaction energy", "definition": "The energy of the products apart less that of the reactants apart. It's negative where the step releases energy. The surface after was relaxed from this path's end, and may not be in its lowest form.", "eV": {"r²SCAN+rVV10": 0.48, "HSE06-D3(BJ)": 0.82, "rev-vdW-DF2": 0.63, "RPBE": 0.0, "ωB97M-V on a cluster": 0.61}, "agreement": "The slab's 3 methods with dispersion agree on the sign, and span 0.34 eV, or 71% of r²SCAN+rVV10's value.", "zero_point_term_to_add_eV": {"r²SCAN+rVV10": 0.0}}, {"quantity": "reaction energy before anything leaves", "definition": "The energy of the path's end less that of the reactants apart.", "eV": {"r²SCAN+rVV10": 0.22, "HSE06-D3(BJ)": 0.47, "rev-vdW-DF2": 0.37, "RPBE": 0.17, "ωB97M-V on a cluster": 0.28}, "agreement": "The slab's 3 methods with dispersion agree on the sign, and span 0.25 eV, or 114% of r²SCAN+rVV10's value. RPBE, without dispersion, has the same sign as r²SCAN+rVV10.", "zero_point_term_to_add_eV": {"r²SCAN+rVV10": 0.01}}, {"quantity": "desorption energy of what leaves", "definition": "The energy of the products apart less that of the path's end. It includes the surface's relaxation afterwards, and no barrier to it was searched for.", "eV": {"r²SCAN+rVV10": 0.26, "HSE06-D3(BJ)": 0.36, "rev-vdW-DF2": 0.25, "RPBE": -0.18, "ωB97M-V on a cluster": 0.33}, "agreement": "The slab's 3 methods with dispersion agree on the sign, and span 0.11 eV, or 42% of r²SCAN+rVV10's value. RPBE, without dispersion, has the opposite sign to r²SCAN+rVV10.", "zero_point_term_to_add_eV": {"r²SCAN+rVV10": -0.01}}], "rate_constants": {"about": "log₁₀ of rates in s⁻¹ over one saddle at one site, by harmonic transition-state theory. Each takes its method's energies, and r²SCAN+rVV10's quantum vibrations of the atoms that the zero-point terms cover, with those under 50 cm⁻¹ raised to that. The spread is that of the methods with dispersion. It isn't the whole error, since tunnelling, other paths, anharmonic motion and the other atoms' entropy are left out. None is given where a barrier is too low for the theory, or from a molecule that the method binds by under 3kT. They haven't been checked against measurements, and aren't rates of growth or etching.", "tables": [{"of": "From the gas over the saddle. It's for a free site and an ideal gas at 1 Torr, and holds while adsorbed molecules mostly desorb again. None is given where they would mostly fill the site.", "rates": [{"celsius": 25, "log10_per_second": {"r²SCAN+rVV10": -28.6, "HSE06-D3(BJ)": -33.7, "rev-vdW-DF2": -27.8, "RPBE": -32.8, "ωB97M-V on a cluster": -35.1}, "spread_in_decades": 7.3}, {"celsius": 250, "log10_per_second": {"r²SCAN+rVV10": -15.2, "HSE06-D3(BJ)": -18.1, "rev-vdW-DF2": -14.8, "RPBE": -17.6, "ωB97M-V on a cluster": -18.9}, "spread_in_decades": 4.1}, {"celsius": 600, "log10_per_second": {"r²SCAN+rVV10": -8.0, "HSE06-D3(BJ)": -9.7, "rev-vdW-DF2": -7.7, "RPBE": -9.4, "ωB97M-V on a cluster": -10.2}, "spread_in_decades": 2.5}]}, {"of": "From the path's start over the saddle. The molecule can desorb instead, so this doesn't rank gases by how readily they react.", "rates": [{"celsius": 25, "log10_per_second": {"r²SCAN+rVV10": -23.6, "HSE06-D3(BJ)": -27.9, "rev-vdW-DF2": -22.4, "RPBE": null, "ωB97M-V on a cluster": -29.1}, "spread_in_decades": 6.7}, {"celsius": 250, "log10_per_second": {"r²SCAN+rVV10": -8.5, "HSE06-D3(BJ)": -11.0, "rev-vdW-DF2": -7.8, "RPBE": null, "ωB97M-V on a cluster": -11.7}, "spread_in_decades": 3.9}, {"celsius": 600, "log10_per_second": {"r²SCAN+rVV10": -0.5, "HSE06-D3(BJ)": null, "rev-vdW-DF2": null, "RPBE": null, "ωB97M-V on a cluster": null}}]}, {"of": "Backwards from the path's end over the saddle. The molecule can desorb instead, so this doesn't rank gases by how readily they react.", "rates": [{"celsius": 25, "log10_per_second": {"r²SCAN+rVV10": -15.1, "HSE06-D3(BJ)": -16.0, "rev-vdW-DF2": -11.7, "RPBE": null, "ωB97M-V on a cluster": -20.5}, "spread_in_decades": 8.8}, {"celsius": 250, "log10_per_second": {"r²SCAN+rVV10": -3.1, "HSE06-D3(BJ)": -3.7, "rev-vdW-DF2": -1.2, "RPBE": null, "ωB97M-V on a cluster": -6.2}, "spread_in_decades": 5.0}, {"celsius": 600, "log10_per_second": {"r²SCAN+rVV10": 3.3, "HSE06-D3(BJ)": 3.0, "rev-vdW-DF2": 4.5, "RPBE": null, "ωB97M-V on a cluster": 1.5}, "spread_in_decades": 3.0}]}]}, "notes": ["A separate search over sites and conformers found no product of this equation alone that lies more than 0.05 eV below this path's."], "states": {"about": "All of these are r²SCAN+rVV10's, unless a key names another method. An atom's number is its place in the cell, and a bonded neighbour is any atom within about 1.3 times the sum of the covalent radii, which at a saddle can be a mere contact. Energies count from the surface before the step, with any arriving gas far away. An imaginary wavenumber is from DFT's curvature along a direction that the optimiser's model gave, so its size is roughly a lower limit. Stiff vibrations are the harmonic ones above 1300 cm⁻¹, of the atoms around the reacting bonds alone. A slab's gap and edges are those of the whole thin slab at its k-points, surface states and underside included, so they aren't the material's own. Those points omit Γ, so they can overstate even the slab's gap, and serve only to compare states. Where a molecule has no bound empty level, its LUMO is a state of its box. The dipole is the whole cell's, and is positive where its positive end is on top. Bader's charges are left out where their basins were doubtful, and on a slab with covalent bonds between like atoms, where their signs can mislead. Hirshfeld's are on another scale, and are usually several times smaller. ", "in_order": [{"state": "the surface before the step", "is": "a minimum", "lengths_Å": {"Ge72–Ge46": 2.44}, "bonded_neighbours_Å": {"Ge46": "Ge72 2.44, Ge40 2.44, Ge39 2.45, Ge37 2.45", "Ge72": "Cl73 2.16, Cl74 2.16, Cl75 2.16, Ge46 2.44"}, "hirshfeld_charges_e": {"Ge46": 0.01, "Ge72": 0.29}, "gap_eV": {"r²SCAN+rVV10": 1.49, "HSE06-D3(BJ)": 1.82}, "band_edges_from_the_vacuum_eV": {"r²SCAN+rVV10": {"highest_filled": -5.34, "lowest_empty": -3.85}, "HSE06-D3(BJ)": {"highest_filled": -5.52, "lowest_empty": -3.7}}, "dipole_e_Å": -0.45}, {"state": "the arriving gas", "is": "a molecule of HF", "lengths_Å": {"F76–H77": 0.92}, "stiff_vibrations_per_cm": [4055], "bonded_neighbours_Å": {"F76": "H77 0.92", "H77": "F76 0.92"}, "hirshfeld_charges_e": {"F76": -0.22, "H77": 0.22}, "homo_lumo_gap_eV": {"r²SCAN+rVV10": 9.72, "HSE06-D3(BJ)": 10.73}}, {"state": "the path's start", "is": "a minimum", "energy_eV": -0.28, "lengths_Å": {"Ge72–F76": 3.97, "Ge46–H77": 4.54, "F76–H77": 0.93, "Ge72–Ge46": 2.45}, "stiff_vibrations_per_cm": [3779], "bonded_neighbours_Å": {"Ge46": "Ge40 2.44, Ge72 2.45, Ge39 2.45, Ge37 2.45", "Ge72": "Cl73 2.16, Cl74 2.16, Cl75 2.20, Ge46 2.45", "F76": "H77 0.93", "H77": "F76 0.93"}, "hirshfeld_charges_e": {"Ge46": 0.01, "Ge72": 0.3, "F76": -0.2, "H77": 0.13}, "gap_eV": {"r²SCAN+rVV10": 1.49, "HSE06-D3(BJ)": 1.82}, "dipole_e_Å": -0.45}, {"state": "the saddle", "is": "a saddle", "energy_eV": 1.94, "lengths_Å": {"Ge72–F76": 1.99, "Ge46–H77": 1.77, "F76–H77": 1.35, "Ge72–Ge46": 2.9}, "angles_deg": {"H77–F76–Ge72": 62, "Ge46–Ge72–F76": 77, "F76–H77–Ge46": 175, "Ge72–Ge46–H77": 36}, "imaginary_wavenumber_per_cm": 994, "bonded_neighbours_Å": {"Ge46": "H77 1.77, Ge39 2.45, Ge37 2.45, Ge40 2.47, Ge72 2.90", "Ge72": "H77 1.81, F76 1.99, Cl75 2.14, Cl74 2.14, Cl73 2.21, Ge46 2.90", "F76": "Ge72 1.99", "H77": "Ge46 1.77, Ge72 1.81"}, "hirshfeld_charges_e": {"Ge46": 0.04, "Ge72": 0.38, "F76": -0.2, "H77": 0.01}, "gap_eV": {"r²SCAN+rVV10": 1.13, "HSE06-D3(BJ)": 1.54}, "dipole_e_Å": -0.52}, {"state": "the path's end", "is": "a minimum", "energy_eV": 0.22, "lengths_Å": {"Ge72–F76": 1.72, "Ge46–H77": 1.54, "F76–H77": 2.79, "Ge72–Ge46": 4.45}, "stiff_vibrations_per_cm": [2056], "bonded_neighbours_Å": {"Ge46": "H77 1.54, Ge39 2.43, Ge40 2.44, Ge37 2.44", "Ge72": "F76 1.72, Cl73 2.10, Cl74 2.11, Cl75 2.11", "F76": "Ge72 1.72", "H77": "Ge46 1.54"}, "hirshfeld_charges_e": {"Ge46": 0.05, "Ge72": 0.49, "F76": -0.19, "H77": -0.08}, "gap_eV": {"r²SCAN+rVV10": 1.39, "HSE06-D3(BJ)": 1.82}, "dipole_e_Å": 0.13}, {"state": "the surface after the step", "is": "a minimum", "lengths_Å": {"Ge46–H77": 1.54}, "stiff_vibrations_per_cm": [2037], "bonded_neighbours_Å": {"Ge46": "H77 1.54, Ge39 2.44, Ge40 2.44, Ge37 2.44", "H77": "Ge46 1.54"}, "hirshfeld_charges_e": {"Ge46": 0.05, "H77": -0.06}, "gap_eV": {"r²SCAN+rVV10": 1.49, "HSE06-D3(BJ)": 1.82}, "band_edges_from_the_vacuum_eV": {"r²SCAN+rVV10": {"highest_filled": -4.69, "lowest_empty": -3.2}, "HSE06-D3(BJ)": {"highest_filled": -4.87, "lowest_empty": -3.05}}, "dipole_e_Å": 0.0}, {"state": "the leaving gas", "is": "a molecule of GeCl₃F", "lengths_Å": {"Ge72–F76": 1.71}, "bonded_neighbours_Å": {"Ge72": "F76 1.71, Cl73 2.10, Cl75 2.10, Cl74 2.10", "F76": "Ge72 1.71"}, "hirshfeld_charges_e": {"Ge72": 0.49, "F76": -0.22}, "homo_lumo_gap_eV": {"r²SCAN+rVV10": 5.61, "HSE06-D3(BJ)": 6.68}}]}, "structures": {"about": "Positions in Å of the reacting groups and the atoms that hold them, with the vacuum along +z. The minima and saddles are r²SCAN+rVV10's. The slab is periodic in its plane, so two bonded atoms may be printed a cell apart.", "the path's start": "Ge37 1.98 8.10 14.07; Ge39 4.01 4.57 14.07; Ge40 6.05 8.11 14.09; Ge46 4.02 6.93 14.74; Ge72 4.04 6.87 17.19; Cl73 2.27 6.02 18.09; Cl74 5.71 5.80 18.04; Cl75 4.21 8.86 18.10; F76 7.37 8.93 17.83; H77 6.46 8.88 18.04", "the saddle": "Ge37 1.96 8.10 14.12; Ge39 4.00 4.57 14.12; Ge40 6.04 8.10 14.02; Ge46 4.00 6.92 14.79; Ge72 3.99 6.91 17.69; Cl73 2.08 5.80 17.50; Cl74 5.12 5.46 18.79; Cl75 3.30 8.60 18.80; F76 5.67 7.89 17.24; H77 4.90 7.44 16.23", "the path's end": "Ge37 2.00 8.08 14.09; Ge39 4.00 4.62 14.04; Ge40 6.00 8.09 14.06; Ge46 4.01 6.92 14.83; Ge72 3.65 8.38 19.03; Cl73 1.74 7.67 18.51; Cl74 5.02 6.82 19.35; Cl75 3.56 9.67 20.69; F76 4.23 9.31 17.71; H77 4.03 6.87 16.37"}, "run_times": ["relaxations with the learned potential PET-MAD and D3(BJ) (75 atoms): 49 s on 8 vCPUs (AMD EPYC).", "search for the step's paths with the learned potential PET-MAD and D3(BJ) (77 atoms): 861 s on 16 vCPUs (AMD EPYC).", "starts for a second search with the learned potential PET-MAD and D3(BJ) (77 atoms): 251 s on 8 vCPUs (AMD EPYC).", "searches for saddles and their ends with a learned potential, and not DFT (77 atoms): 47 s on one shared H100.", "single points on a second search's paths with the learned potential PET-MAD and D3(BJ) (77 atoms): 53 s on 4 vCPUs (AMD EPYC).", "search for the lowest product with the learned potential PET-MAD and D3(BJ) (77 atoms): 95 s on 16 vCPUs (AMD EPYC).", "first guesses at the step's saddles with the learned potential PET-MAD and D3(BJ) (77 atoms): 219 s on 16 vCPUs (AMD EPYC).", "relaxations with a learned potential, and not DFT (72 atoms): 16 s on one shared H100.", "checks of the proposed structures with the learned potential PET-MAD and D3(BJ) (77 atoms): 25 s on 8 vCPUs (AMD EPYC).", "single points of a molecule or a capped cluster in HSE06-D3(BJ), ωB97M-V, r²SCAN+rVV10, in a triple-zeta basis, in PySCF, 4 runs (17 to 19 atoms): 170 to 260 s each on 16 vCPUs (AMD EPYC, Intel Xeon).", "single points of a molecule or a capped cluster in HSE06-D3(BJ), ωB97M-V, r²SCAN+rVV10, in a triple-zeta basis, in PySCF, 3 runs (2 to 14 atoms): 10 to 86 s each on 8 vCPUs (AMD EPYC)."]}